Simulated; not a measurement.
{"material": "amorphous SiO₂/largely crystalline HfO₂ with an oxide layer of 75% In and 25% Mg", "family": "dipole layers between amorphous silica and largely crystalline hafnia", "design": {"dopant": "Mg", "codopant": "In", "share": 75}, "added_cations_1e14_per_cm2": {"In": 5.44, "Mg": 1.81}, "method": "Learned potentials made this structure. NEP89 quenched the two films, and PET-MAD relaxed them, and then, with every mass set to 25 u, melted the middle of the stack at 5000 K, held it at 3200 K for 4.5 ps, cooled it to 1400 K in 9 ps and then to 100 K, and relaxed it. r²SCAN at 500 eV (PAW, Γ point, dipole correction) then relaxed it for up to 12 steps, towards 0.12 eV/Å. Atoms tagged 0 stayed where the potentials put them, and those tagged 2 moved as one body. The undoped stacks' and crystalline oxides' values were calculated beforehand in the DFT code, with the same PAW files. A threshold shift is the vacuum step of a blank, which is the same stack with a layer of HfO₂, less this stack's.", "check_against_measurements": "This method missed its check: for six elements, differences between mean shifts were 0.32 V off, where 0.25 was allowed and predicting no change gives 0.44. That supports a large change's direction, and not its size. The other quantities are unchecked. No measured shift was compared for In.", "limits": "There is no silicon channel, gate metal or fixed charge, and the layer was put at the interface by hand. The potentials have no explicit long-range electrostatics. PET-MAD's energies favour large dipoles more than r²SCAN's do, so it probably exaggerates differences between layers. The slab's free faces can set its gap. The melt's height is fixed by an assumed volume for each oxide, which the added thickness mostly repeats.", "note": "This is one small glass. Its step scatters from glass to glass by 0.6 to 1.2 V, depending on the layer, so only the mean of many is a prediction. A state's shares are as the DFT code divides it among the atoms, and another division would give other shares.", "zero_of_the_shifts": "The blank only adds HfO₂ to HfO₂, which should shift nothing, yet its vacuum step lies 0.26 ± 0.05 V from that of the stack with no layer, for an unknown cause. So the zero of these shifts is unsure by about that much, and those from the blank were mostly more negative than the measured ones.", "threshold_shift_of_all_cells_V": {"mean": -0.276, "standard_error": 0.065, "cells": 128, "mean_from_the_stack_with_no_layer": -0.012}, "r2SCAN": {"vacuum_step_hafnia_less_silica_eV": -2.067, "slab_gap_eV": 3.606, "highest_filled_state_shares": {"O": 0.94, "Si": 0.01, "Hf": 0.0, "In": 0.03, "Mg": 0.02}, "lowest_empty_state_shares": {"O": 0.55, "Si": 0.04, "Hf": 0.18, "In": 0.21, "Mg": 0.01}, "threshold_shift_V": 0.39, "largest_force_left_eV_per_angstrom": 0.078, "dopants": {"In": {"effective_coordination_number": 4.37, "oxygen_bond_angstrom": 2.088, "share_of_its_oxygens_on_Si": 0.6, "share_of_its_oxygens_on_Hf": 0.4}, "Mg": {"effective_coordination_number": 4.26, "oxygen_bond_angstrom": 1.977, "share_of_its_oxygens_on_Si": 0.43, "share_of_its_oxygens_on_Hf": 0.29}}, "Si_O_Si_bridges": 40, "oxygens_on_one_Si": 16, "O_O_bonds": 0}, "structure_from_the_learned_potentials": {"cell_angstrom": [10.5, 10.5, 29.0], "elements": "O O O O Si O O Si Si Si O O Si O O O O Si Si O O O O O Si Si O Si O O O O O Si Si Si O Si Si Si Si O O O O O O Si O O O O O O O O O O Si Si Si O O Si O O Si O O O Si O O O Hf O O Hf O O O Hf O O Hf O Hf Hf O O O O Hf Hf Hf O O O Hf Hf O O O O O O O Hf Hf Hf Hf O O Hf Hf O O O O Hf O O Hf Hf O Hf O Hf O O O Hf O O O O O O Hf O O O O O O In In O In O O In O O O In O Mg O In O Mg O", "tags": "0100101111100111011011101001101010000000011100100110101000010000011011102121121212222122211211122112222222111111122211111211211212121212222212111111111111111111111", "positions_angstrom": [[6.782, 2.084, 7.619], [9.248, 8.223, 10.855], [2.41, 1.189, 8.417], [6.141, 0.869, 5.38], [2.742, 9.086, 11.076], [6.708, 7.78, 6.648], [5.514, 6.75, 12.573], [0.054, 2.086, 11.154], [0.438, 4.557, 9.63], [6.314, 6.979, 13.963], [4.036, 6.054, 17.446], [4.824, 8.987, 5.501], [7.979, 6.825, 7.066], [1.619, 1.84, 10.795], [4.853, 5.799, 10.217], [1.674, 8.372, 12.109], [10.348, 5.186, 8.302], [4.071, 0.015, 13.407], [8.21, 7.325, 10.002], [9.706, 1.882, 8.022], [1.29, 3.4, 8.884], [8.203, 0.083, 13.058], [8.411, 5.795, 10.491], [5.014, 4.557, 7.817], [6.97, 10.09, 13.991], [10.426, 5.354, 6.686], [1.465, 5.712, 6.234], [3.769, 1.232, 16.099], [2.067, 9.263, 9.598], [2.702, 5.34, 8.512], [1.067, 5.599, 10.648], [10.083, 3.88, 6.13], [9.966, 3.544, 10.585], [9.359, 0.531, 8.856], [7.016, 2.098, 6.007], [4.957, 0.007, 6.108], [5.346, 5.989, 5.558], [6.513, 0.741, 8.477], [1.21, 9.049, 8.14], [5.143, 7.518, 6.168], [9.977, 2.309, 6.476], [6.637, 7.75, 10.322], [10.279, 2.126, 12.692], [4.089, 8.204, 10.872], [9.336, 6.486, 6.191], [7.905, 10.429, 8.495], [5.692, 0.228, 13.1], [2.366, 6.455, 7.385], [0.948, 1.643, 6.141], [6.791, 8.513, 14.066], [6.098, 1.029, 9.994], [7.331, 5.355, 7.255], [9.954, 5.515, 13.153], [8.602, 1.874, 5.667], [3.724, 3.368, 9.737], [1.222, 7.476, 7.93], [6.362, 3.542, 5.606], [3.753, 7.246, 7.031], [2.174, 0.802, 6.821], [5.296, 7.153, 11.009], [5.979, 4.816, 6.536], [10.334, 9.829, 8.415], [5.356, 10.391, 7.706], [4.13, 4.898, 9.133], [1.809, 9.721, 6.793], [3.254, 10.414, 11.978], [2.405, 2.433, 9.472], [3.577, 0.885, 6.0], [9.488, 0.995, 10.434], [7.64, 6.036, 13.904], [9.21, 6.187, 14.487], [8.545, 7.534, 8.386], [7.554, 5.536, 21.794], [6.027, 3.949, 15.604], [2.302, 6.655, 22.09], [2.246, 6.712, 19.971], [3.825, 9.12, 14.154], [9.304, 1.404, 22.092], [8.939, 2.336, 15.348], [7.552, 8.062, 21.602], [7.374, 6.529, 17.932], [4.052, 4.071, 23.19], [4.044, 2.815, 21.607], [5.802, 8.028, 23.553], [2.302, 1.406, 22.092], [3.118, 10.282, 16.497], [5.804, 6.654, 22.085], [4.051, 9.32, 23.188], [2.305, 5.221, 23.62], [9.241, 5.376, 15.892], [6.28, 9.546, 19.735], [0.549, 8.062, 21.604], [7.63, 8.055, 19.407], [4.068, 2.396, 19.223], [3.805, 5.605, 19.315], [5.805, 5.22, 23.614], [0.55, 2.812, 21.609], [0.441, 9.51, 17.809], [2.092, 0.271, 18.154], [5.803, 1.404, 22.09], [9.303, 2.776, 23.562], [2.3, 8.028, 23.56], [5.802, 10.468, 23.617], [2.303, 10.47, 23.618], [4.052, 0.289, 21.798], [7.552, 2.812, 21.606], [5.149, 4.12, 18.737], [7.212, 2.438, 16.111], [7.641, 2.813, 19.418], [0.728, 2.969, 19.523], [4.397, 8.945, 19.639], [4.161, 0.369, 18.874], [0.435, 1.562, 18.101], [0.552, 9.317, 23.189], [7.553, 9.316, 23.187], [9.303, 10.467, 23.618], [7.533, 3.924, 17.68], [2.499, 3.979, 19.363], [5.453, 6.9, 19.931], [9.348, 0.163, 18.446], [0.127, 6.942, 17.769], [7.553, 0.287, 21.8], [5.91, 5.288, 16.986], [9.161, 5.595, 17.868], [9.302, 8.025, 23.556], [0.561, 8.024, 19.413], [4.909, 8.561, 17.678], [7.554, 4.07, 23.187], [5.916, 1.924, 19.982], [9.301, 5.219, 23.616], [2.24, 1.525, 19.966], [0.553, 4.068, 23.193], [9.609, 4.086, 19.167], [5.801, 2.779, 23.558], [7.108, 0.244, 15.448], [0.553, 0.285, 21.799], [0.554, 5.534, 21.8], [2.301, 2.779, 23.564], [9.304, 6.653, 22.087], [4.044, 8.064, 21.604], [9.236, 1.622, 19.99], [4.052, 5.538, 21.799], [7.682, 1.375, 17.941], [2.315, 9.2, 19.445], [0.589, 10.04, 14.958], [3.808, 7.883, 16.049], [7.243, 1.285, 11.601], [5.504, 6.677, 15.346], [9.871, 0.907, 14.255], [3.691, 1.27, 14.45], [1.947, 7.583, 15.509], [0.122, 7.019, 11.748], [8.037, 9.22, 17.74], [7.223, 3.056, 12.492], [3.015, 2.152, 17.26], [6.189, 10.212, 17.458], [9.741, 7.668, 14.598], [0.268, 8.317, 16.136], [9.245, 6.758, 19.922], [8.492, 4.477, 12.039], [5.309, 1.452, 16.62], [1.806, 8.824, 14.039], [9.393, 9.291, 19.869]]}, "structure_after_r2SCAN": {"cell_angstrom": [10.5, 10.5, 29.0], "elements": "O O O O Si O O Si Si Si O O Si O O O O Si Si O O O O O Si Si O Si O O O O O Si Si Si O Si Si Si Si O O O O O O Si O O O O O O O O O O Si Si Si O O Si O O Si O O O Si O O O Hf O O Hf O O O Hf O O Hf O Hf Hf O O O O Hf Hf Hf O O O Hf Hf O O O O O O O Hf Hf Hf Hf O O Hf Hf O O O O Hf O O Hf Hf O Hf O Hf O O O Hf O O O O O O Hf O O O O O O In In O In O O In O O O In O Mg O In O Mg O", "tags": "0100101111100111011011101001101010000000011100100110101000010000011011102121121212222122211211122112222222111111122211111211211212121212222212111111111111111111111", "positions_angstrom": [[6.782, 2.084, 7.619], [9.26, 8.223, 10.847], [2.41, 1.189, 8.417], [6.141, 0.869, 5.38], [2.725, 9.055, 11.0], [6.708, 7.78, 6.648], [5.421, 6.73, 12.484], [0.055, 2.097, 11.131], [0.46, 4.543, 9.606], [6.271, 6.889, 13.834], [3.82, 5.87, 17.175], [4.824, 8.987, 5.501], [7.979, 6.825, 7.066], [1.618, 1.861, 10.787], [4.896, 5.807, 10.163], [1.662, 8.335, 12.017], [10.348, 5.186, 8.302], [4.07, -0.036, 13.254], [8.211, 7.343, 9.992], [9.706, 1.882, 8.022], [1.305, 3.394, 8.848], [8.178, 0.0, 13.011], [8.394, 5.804, 10.459], [5.014, 4.557, 7.817], [6.899, 9.985, 13.858], [10.426, 5.354, 6.686], [1.465, 5.712, 6.234], [3.613, 1.159, 15.911], [2.073, 9.285, 9.546], [2.702, 5.34, 8.512], [1.091, 5.568, 10.639], [10.083, 3.88, 6.13], [9.964, 3.536, 10.539], [9.359, 0.531, 8.856], [7.016, 2.098, 6.007], [4.957, 0.007, 6.108], [5.346, 5.989, 5.558], [6.513, 0.741, 8.477], [1.21, 9.049, 8.14], [5.143, 7.518, 6.168], [9.977, 2.309, 6.476], [6.646, 7.792, 10.313], [10.266, 2.14, 12.669], [4.083, 8.212, 10.771], [9.336, 6.486, 6.191], [7.905, 10.429, 8.495], [5.677, 0.116, 12.901], [2.366, 6.455, 7.385], [0.948, 1.643, 6.141], [6.774, 8.41, 13.969], [6.068, 1.033, 9.979], [7.331, 5.355, 7.255], [9.925, 5.427, 13.068], [8.602, 1.874, 5.667], [3.723, 3.376, 9.746], [1.222, 7.476, 7.93], [6.362, 3.542, 5.606], [3.753, 7.246, 7.031], [2.174, 0.802, 6.821], [5.29, 7.175, 10.932], [5.979, 4.816, 6.536], [10.334, 9.829, 8.415], [5.356, 10.391, 7.706], [4.13, 4.898, 9.133], [1.809, 9.721, 6.793], [3.197, 10.398, 11.875], [2.413, 2.436, 9.461], [3.577, 0.885, 6.0], [9.491, 0.986, 10.435], [7.555, 5.902, 13.723], [9.106, 6.061, 14.358], [8.545, 7.534, 8.386], [7.332, 5.326, 21.52], [5.856, 3.831, 15.376], [2.08, 6.445, 21.816], [2.035, 6.541, 19.702], [3.838, 9.068, 14.004], [9.082, 1.194, 21.818], [8.801, 2.216, 15.245], [7.33, 7.852, 21.328], [7.197, 6.378, 17.686], [3.83, 3.862, 22.916], [3.822, 2.605, 21.333], [5.581, 7.818, 23.279], [2.08, 1.196, 21.818], [2.982, 10.186, 16.239], [5.582, 6.444, 21.811], [3.83, 9.111, 22.914], [2.083, 5.011, 23.346], [9.098, 5.184, 15.716], [6.026, 9.359, 19.543], [0.328, 7.852, 21.33], [7.395, 7.894, 19.143], [3.867, 2.214, 18.942], [3.573, 5.413, 19.037], [5.584, 5.01, 23.34], [0.329, 2.602, 21.335], [0.224, 9.324, 17.567], [1.874, 0.095, 17.871], [5.582, 1.194, 21.816], [9.082, 2.566, 23.288], [2.078, 7.818, 23.286], [5.581, 10.258, 23.343], [2.082, 10.26, 23.344], [3.83, 0.079, 21.524], [7.33, 2.602, 21.332], [4.939, 3.955, 18.51], [7.033, 2.319, 15.895], [7.442, 2.632, 19.176], [0.527, 2.767, 19.25], [4.16, 8.744, 19.391], [3.936, 0.18, 18.624], [0.213, 1.372, 17.824], [0.331, 9.107, 22.915], [7.332, 9.106, 22.913], [9.082, 10.257, 23.344], [7.32, 3.786, 17.479], [2.282, 3.794, 19.116], [5.231, 6.694, 19.66], [9.13, -0.024, 18.196], [-0.021, 6.749, 17.534], [7.332, 0.077, 21.526], [5.731, 5.128, 16.786], [8.979, 5.43, 17.68], [9.08, 7.815, 23.282], [0.36, 7.85, 19.157], [4.72, 8.395, 17.454], [7.333, 3.86, 22.913], [5.707, 1.733, 19.71], [9.08, 5.009, 23.342], [2.018, 1.325, 19.689], [0.332, 3.859, 22.919], [9.407, 3.89, 18.942], [5.58, 2.57, 23.284], [6.833, 0.189, 15.298], [0.332, 0.076, 21.525], [0.333, 5.324, 21.526], [2.08, 2.569, 23.29], [9.083, 6.443, 21.813], [3.822, 7.854, 21.33], [9.04, 1.425, 19.733], [3.83, 5.328, 21.525], [7.498, 1.228, 17.713], [2.089, 9.036, 19.185], [0.51, 9.953, 14.829], [3.706, 7.683, 15.798], [7.272, 1.225, 11.538], [5.437, 6.556, 15.188], [9.821, 0.862, 14.164], [3.677, 1.224, 14.272], [1.842, 7.486, 15.226], [0.102, 6.968, 11.72], [7.765, 9.091, 17.511], [7.202, 2.986, 12.436], [2.753, 2.032, 17.024], [5.924, 10.122, 17.305], [9.526, 7.568, 14.508], [0.172, 8.157, 15.914], [9.022, 6.568, 19.651], [8.433, 4.428, 11.939], [5.094, 1.442, 16.577], [1.814, 8.882, 13.9], [9.166, 9.101, 19.612]]}, "run_times": ["melt and quench of 2 cells with the learned potential PET-MAD, 64 runs (163 atoms): 2,043 to 5,865 s each on 4 vCPUs (AMD EPYC, Intel Xeon).", "r²SCAN relaxation, 128 runs (163 atoms): 87 to 713 s each on 16 vCPUs (AMD EPYC, Intel Xeon).", "HSE06 single point, 4 runs (163 atoms): 634 to 851 s each on 16 vCPUs (AMD EPYC, Intel Xeon)."]}